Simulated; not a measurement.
{"formula": "Ba2RhSn", "space_group": "R3m", "property": "magnetic ground state among collinear orders", "method": {"name": "r²SCAN+rVV10", "program": "dft", "known_error": "On metals with no moment on V to Ni or in an f shell in our tests, it told rightly whether a magnet has a net moment or is an antiferromagnet in 4 of 7, gave moments to 7 of 18 that have no magnetic order, and made weak magnets' moments several times too large. Its competing phases and elements may have used any of our builds. Put on one zero, their energies agreed within 0.13 meV per atom in nine of ten, but about one magnetic run in fifty ended in another state."}, "notes": ["The moments are spins alone, and a site's is that within a sphere whose radius is about 0.4 of its atom's shortest bond.", "The values leave out spin–orbit coupling.", "r²SCAN+rVV10 can give a metal moments that are too large, or that the real one lacks, and can choose the wrong order."], "caution": "Some of these results are doubtful; see the notes after them.", "values": {"magnetic_order": "antiferromagnetic", "kind_of_order_is_decided_in_this_method": true, "net_moment_μB_per_formula_unit": 0.0, "site_moments_μB": {"Rh": [0.08, -0.08], "Sn": [0.04, -0.04]}, "list_of_orders": [{"order": "the ground state's order (spins opposed in 2/3 of the Rh–Rh pairs at 4.63 Å and 2/3 at 9.17 Å)", "energy_meV_per_magnetic_atom": -14.7}, {"order": "spins opposed in 2/3 of the Rh–Rh pairs at 4.63 Å and 1/3 at 9.17 Å", "energy_meV_per_magnetic_atom": -12.4}, {"order": "parallel spins (0.2 μB on Rh)", "energy_meV_per_magnetic_atom": 0}, {"order": "spins opposed in none of the Rh–Rh pairs at 4.63 Å and all at 9.17 Å", "energy_meV_per_magnetic_atom": 9.5}]}, "structure": {"cell": {"a": 4.63, "c": 26.32}, "sites": [["Ba", "3a", 0, 0, 0], ["Ba", "3a", 0, 0, 0.1646], ["Rh", "3a", 0, 0, 0.4162], ["Sn", "3a", 0, 0, 0.7489]], "relaxed_in": "r²SCAN+rVV10", "starting_structure": "a calculated one from the Alexandria database"}, "ground_state": {"method": "r²SCAN+rVV10", "program": "dft", "energy_above_hull_meV_per_atom": 111}, "notes_on_the_results": {"notes": ["By their coarse meshes of k-points, the list's energies can be several meV off.", "The crystal's relaxation began in space group Cm with 4 atoms in the primitive cell, and ended within 0.03 Å of the higher symmetry of space group R3m.", "Spins are opposed in 2/3 of the Rh–Rh pairs at 4.63 Å. The spins form alternating (1 −1 2) layers, 3.8 Å apart.", "This is the lowest state found from five collinear starts. The list's distances and energies, per Rh, are from rougher runs with fewer k-points, on the structure relaxed from parallel spins. With the full k-points, this state lies 16.9 meV per Rh below parallel spins. Most of the moment lies outside the spheres of the atoms that count as magnetic, so these energies aren't couplings between those atoms' spins. Relaxing the crystal in its magnetic order failed or led to another order, so its structure is not its own minimum. The list leaves out the state without moments, which lies at +28."]}}